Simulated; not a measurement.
{"formula": "Sr2Ga3Al", "space_group": "Fmmm", "property": "plasma frequency and Fermi velocity", "method": {"name": "r²SCAN", "program": "The DFT code and BoltzTraP2 26.3.1", "known_error": "In our tests on 28 metals, its plasma frequencies missed the measured ones by 13% in the median and were mostly too high, most of all in the magnets Fe and FeSn, at 1.7 and 2.6 times the measured."}, "notes": ["BoltzTraP2 interpolated the bands from 6007 irreducible k-points. The sums over the Fermi surface are at 300 K, without spin–orbit coupling. The plasma frequency is Drude's, unscreened. All electrons are taken to have one mean free path λ, which isn't calculated. Correlations that make electrons heavier are left out."], "structure": {"cell": {"a": 8.7, "b": 9.624, "c": 15.055}, "sites": [["Sr", "8f", 0.25, 0.25, 0.25], ["Sr", "8h", 0, 0.2467, 0], ["Ga", "8i", 0, 0, 0.1657], ["Ga", "16n", 0.2486, 0, 0.0827], ["Al", "8i", 0, 0, 0.3336]], "relaxed_in": "r²SCAN", "starting_structure": "a calculated one from the Alexandria database"}, "values": {"plasma_frequency_eV": 3.65, "rms_fermi_velocity_1e5_m_per_s": 5.72, "resistivity_times_mean_free_path_1e-16_ohm_m2": 22.3, "lowest_plasma_frequency_eV": 2.65, "highest_plasma_frequency_eV": 4.08, "resistivity_times_mean_free_path_along_best_axis_1e-16_ohm_m2": 18.4, "resistivity_times_mean_free_path_along_worst_axis_1e-16_ohm_m2": 38.5}, "ground_state": {"method": "r²SCAN", "program": "dft", "energy_above_hull_meV_per_atom": 3, "magnetic_order": "none"}, "notes_on_the_results": {"notes": ["The plasma frequency is 4.08 eV along a, 4.04 along c and 2.65 along b, with a root mean square of 3.65. On their own k-mesh, these sums have 0.41 states per eV and atom at the Fermi level.", "The resistivity times λ is 18.4 × 10⁻¹⁶ Ω m² along a, 18.5 along c and 38.5 along b, with a harmonic mean of 22.3."]}, "run_times": {"this_property": ["r²SCAN single point with band energies, 13 runs (12 atoms, 144 k-points): from 12 s (bands at 50 k-points) to 77 s (bands at 2,178 k-points) on 16 vCPUs (AMD EPYC), summing to 7.6 min.", "BoltzTraP2, band interpolation and Boltzmann transport, 5 runs (12 atoms, 7 bands): from 3 s (50 irreducible k-points) to 39 s (2,178 irreducible k-points) on 4 vCPUs (AMD EPYC), summing to 57 s.", "BoltzTraP2, band interpolation and Boltzmann transport (12 atoms, 7 bands, 6,007 irreducible k-points): 2.3 min on 32 vCPUs (AMD EPYC).", "Together these used 3.3 vCPU-hours."]}}